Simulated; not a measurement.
{"formula": "C8H10ClNO3", "space_group": "P-1", "property": "electric field gradients and quadrupole couplings", "method": {"name": "r²SCAN+rVV10", "program": "dft", "known_error": "In our tests on 74 crystals, 83 quadrupole couplings of various elements lay typically 10% from the measured ones, and within 25% four times in five, though small ones can be far off."}, "notes": ["The gradients are for atoms at rest. Vzz is the tensor's principal value of largest size. A coupling is the size of eQVzz/h, for the isotope's tabulated quadrupole moment Q (Stone, IAEA, INDC(NDS)-0833, 2021). A site's number counts its element's sites in the structure's order.", "Our tests had no ²H, and no ¹⁴N in a molecule. Where water or a CH₃, NH₃ or NH₄ group turns, a measured coupling is an average, and can be far smaller.", "The remaining notes are on the crystal's structure and ground state.", "In a crystal of molecules, the gap in r²SCAN+rVV10 was typically 35 to 45% narrower than by G₀W₀ in our tests."], "caution": "Some of these results are doubtful; see the notes after them.", "structure": {"cell": {"a": 6.503, "b": 7.968, "c": 9.609, "alpha": 70.55, "beta": 75.28, "gamma": 69.31}, "sites": [["C", "2i", 0.2215, 0.4115, 0.3656], ["C", "2i", 0.2322, 0.6928, 0.9701], ["C", "2i", 0.2278, 0.2357, 0.4569], ["C", "2i", 0.2312, 0.8824, 0.8798], ["C", "2i", 0.227, 0.4502, 0.2119], ["C", "2i", 0.2224, 0.6373, 0.1189], ["C", "2i", 0.2395, 0.3054, 0.1548], ["C", "2i", 0.2456, 0.1323, 0.2508], ["H", "2i", 0.2113, 0.5193, 0.4143], ["H", "2i", 0.2418, 0.6008, 0.9055], ["H", "2i", 0.2233, 0.1967, 0.5764], ["H", "2i", 0.2126, 0.7356, 0.1776], ["H", "2i", 0.2462, 0.9666, 0.4645], ["H", "2i", 0.2473, 0.3257, 0.0365], ["H", "2i", 0.2574, 0.0144, 0.2141], ["H", "2i", 0.2658, 0.1101, 0.8806], ["H", "2i", 0.2858, 0.6455, 0.5879], ["H", "2i", 0.4093, 0.6955, 0.4246], ["O", "2i", 0.2143, 0.935, 0.7472], ["O", "2i", 0.2543, 0.9892, 0.9526], ["O", "2i", 0.2734, 0.739, 0.4921], ["N", "2i", 0.2399, 0.1016, 0.3978], ["Cl", "2i", 0.3307, 0.3565, 0.7513]], "relaxed_in": "r²SCAN+rVV10", "starting_structure": "a measured one from the Crystallography Open Database"}, "values": {"sites": {"C1": {"Vzz_1e21_V_per_m2": 3.16, "asymmetry": 0.16}, "C2": {"Vzz_1e21_V_per_m2": 2.84, "asymmetry": 0.61}, "C3": {"Vzz_1e21_V_per_m2": -3.79, "asymmetry": 0.82}, "C4": {"Vzz_1e21_V_per_m2": 3.48, "asymmetry": 0.95}, "C5": {"Vzz_1e21_V_per_m2": 3.97, "asymmetry": 0.17}, "C6": {"Vzz_1e21_V_per_m2": 3.7, "asymmetry": 0.43}, "C7": {"Vzz_1e21_V_per_m2": 2.98, "asymmetry": 0.22}, "C8": {"Vzz_1e21_V_per_m2": -3.3, "asymmetry": 0.8}, "H1": {"Vzz_1e21_V_per_m2": 2.73, "asymmetry": 0.06, "isotope": "2H", "quadrupole_coupling_size_MHz": 0.189, "highest_NQR_line_MHz": 0.145}, "H2": {"Vzz_1e21_V_per_m2": 2.7, "asymmetry": 0.07, "isotope": "2H", "quadrupole_coupling_size_MHz": 0.187, "highest_NQR_line_MHz": 0.143}, "H3": {"Vzz_1e21_V_per_m2": 2.67, "asymmetry": 0.05, "isotope": "2H", "quadrupole_coupling_size_MHz": 0.185, "highest_NQR_line_MHz": 0.141}, "H4": {"Vzz_1e21_V_per_m2": 2.82, "asymmetry": 0.07, "isotope": "2H", "quadrupole_coupling_size_MHz": 0.195, "highest_NQR_line_MHz": 0.15}, "H5": {"Vzz_1e21_V_per_m2": 2.25, "asymmetry": 0.14, "isotope": "2H", "quadrupole_coupling_size_MHz": 0.156, "highest_NQR_line_MHz": 0.122}, "H6": {"Vzz_1e21_V_per_m2": 2.71, "asymmetry": 0.08, "isotope": "2H", "quadrupole_coupling_size_MHz": 0.187, "highest_NQR_line_MHz": 0.144}, "H7": {"Vzz_1e21_V_per_m2": 2.8, "asymmetry": 0.08, "isotope": "2H", "quadrupole_coupling_size_MHz": 0.193, "highest_NQR_line_MHz": 0.149}, "H8": {"Vzz_1e21_V_per_m2": 2.95, "asymmetry": 0.12, "isotope": "2H", "quadrupole_coupling_size_MHz": 0.204, "highest_NQR_line_MHz": 0.159}, "H9": {"Vzz_1e21_V_per_m2": 3.84, "asymmetry": 0.12, "isotope": "2H", "quadrupole_coupling_size_MHz": 0.266, "highest_NQR_line_MHz": 0.207}, "H10": {"Vzz_1e21_V_per_m2": 3.44, "asymmetry": 0.13, "isotope": "2H", "quadrupole_coupling_size_MHz": 0.238, "highest_NQR_line_MHz": 0.186}, "O1": {"Vzz_1e21_V_per_m2": -15.3, "asymmetry": 0.04, "isotope": "17O", "quadrupole_coupling_size_MHz": 9.48, "highest_NQR_line_MHz": 2.84}, "O2": {"Vzz_1e21_V_per_m2": 13.2, "asymmetry": 0.4, "isotope": "17O", "quadrupole_coupling_size_MHz": 8.18, "highest_NQR_line_MHz": 2.38}, "O3": {"Vzz_1e21_V_per_m2": -13.8, "asymmetry": 0.82, "isotope": "17O", "quadrupole_coupling_size_MHz": 8.54, "highest_NQR_line_MHz": 2.33}, "N": {"Vzz_1e21_V_per_m2": 2.07, "asymmetry": 0.39, "isotope": "14N", "quadrupole_coupling_size_MHz": 1.02, "highest_NQR_line_MHz": 0.869}, "Cl": {"Vzz_1e21_V_per_m2": 3.64, "asymmetry": 0.97, "Vzz_axis": "towards a neighbouring H", "isotope": "35Cl", "quadrupole_coupling_size_MHz": 7.19, "highest_NQR_line_MHz": 4.12}}}, "ground_state": {"method": "r²SCAN+rVV10", "program": "dft", "energy_above_hull_meV_per_atom": 193, "magnetic_order": "none"}, "notes_on_the_results": {"notes": ["By Löwdin's projections, Cl's p orbital along the axis of Vzz holds 1.83 electrons, and the two across it 1.92 each on average. These counts move charge from anions to cations, so they compare only between sites with like neighbours, and to about 0.03 electron. In our tests an imbalance of under 0.2 electron followed the gradient poorly.", "Where the asymmetry is near 1, Vzz's sign and axis say little.", "The remaining notes are on the crystal's structure and ground state.", "Its volume ends 6% smaller than in the measured structure from which it began. The calculation leaves out thermal and zero-point expansion."]}, "run_times": {"this_property": ["r²SCAN+rVV10 single point with electric field gradients (46 atoms, 100 k-points): 21 s on 16 vCPUs (AMD EPYC).", "r²SCAN+rVV10 single point (46 atoms, 100 k-points): 26 s on 16 vCPUs (AMD EPYC).", "Together these used 13 vCPU-minutes."]}}